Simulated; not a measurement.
{"formula": "CsLi2Cl3", "space_group": "Pbcn", "property": "refractive index and optical absorption", "method": {"name": "r²SCAN+rVV10 by independent particles, moved to HSE06's gap, without excitons, local fields, phonons or spin–orbit coupling", "program": "dft", "known_error": "In our tests on 54 crystals with direct gaps over 1.2 eV, it missed the refractive index measured below the gap by 3% on average, while Abbe numbers were about a quarter too high, and absorption near the edge was often only half the measured."}, "notes": ["The onsets rest on HSE06's gap, which is too narrow in such halides, and leave out excitons, which lower a real edge and so take back part of that error. In our tests on five, that gap lay from 1.5 eV under the measured edge of absorption to 0.3 above it.", "The remaining notes are on the crystal's structure and ground state.", "The gap of a halide in r²SCAN+rVV10 is typically 25 to 35% too narrow, by our tests."], "structure": {"cell": {"a": 12.282, "b": 7.302, "c": 6.75}, "sites": [["Cs", "4c", 0, 0.1893, 0.25], ["Li", "8d", 0.1864, 0.3526, 0.7378], ["Cl", "4c", 0, 0.6786, 0.25], ["Cl", "8d", 0.2436, 0.0992, 0.5557]], "relaxed_in": "r²SCAN+rVV10", "starting_structure": "a calculated one from the Materials Project"}, "values": {"refractive_index_at_long_wavelengths": 1.62, "electronic_permittivity": 2.63, "refractive_index_at_589_nm": 1.64, "birefringence_at_long_wavelengths": 0.004, "birefringence_at_589_nm": 0.004, "abbe_number": 51, "onset_of_direct_absorption_at_1_per_μm_eV": 6.99, "onset_above_band_gap_eV": 0.09, "onset_of_direct_absorption_at_10_per_μm_eV": 7.82, "direct_absorption_at_589_nm_per_μm": 0, "efficiency_of_an_ideal_solar_cell_0.5_μm_thick_by_direct_absorption_percent": 0.0}, "ground_state": {"method": "r²SCAN+rVV10", "program": "dft", "energy_above_hull_meV_per_atom": 1, "magnetic_order": "none"}, "notes_on_the_results": {"notes": ["Every transition is moved up by 0.69 eV, which makes the least direct gap 6.89 eV, as in HSE06. That is also its band gap.", "The transition across r²SCAN+rVV10's least direct gap, at Γ, is allowed: its Kane energy 2|p|²/m is 1.73 eV, as a mean over polarisations (0.00 along a, 5.2 along b and 0.00 along c). That is summed over the 2 transitions within about 0.03 eV of the lowest. Another strong transition lies only 0.11 eV higher, and isn't counted.", "Some polarisation reaches 1 per μm at 6.93 eV, and at 7.07 eV all of them do, a spread of 0.14 eV. By axis, it is first reached at 7.07 eV along a, 6.93 eV along b and 6.98 eV along c.", "Up to 14 eV, the mean ε₂, smoothed, has peaks of 4.2 at 8.9 eV and 3.2 at 11.2 eV."]}, "run_times": {"this_property": ["HSE06 single point with band energies (24 atoms, 8 k-points, bands at 5 k-points): 25 s on 16 vCPUs (AMD EPYC).", "r²SCAN+rVV10 single point with independent-particle optics (24 atoms, 36 k-points, 119 empty bands): 8.9 min on 4 vCPUs (AMD EPYC).", "r²SCAN+rVV10 single point with independent-particle optics (24 atoms, 36 k-points, 1 k-point for the optics, 69 empty bands): 18 s on 16 vCPUs (AMD EPYC).", "Together these used 47 vCPU-minutes."]}}